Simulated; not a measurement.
{"formula": "MgHfN2", "space_group": "I4_1/amd", "property": "point defect", "of": {"defect": "Al on Hf's site"}, "method": {"name": "r²SCAN supercell at one k-point, searched from several starting structures in PBEsol, corrected for its size, and set against HSE06's band edges", "program": "VASP 6.6.1, with our DFT code for the band edges and the permittivity, and pydefect 0.10.1 for the correction", "known_error": "Twenty-four acceptors' levels were 0.26 eV from measured ones on average, and mostly too deep; formation energies were 0.5 eV off for Schottky and Frenkel pairs, nearly all in halides, and a like calculation of neutral oxygen vacancies was 0.8 eV off."}, "notes": ["Charges from +1 to −1 were calculated, in a supercell of 80 atoms whose images lie 9.9 Å apart. There, at one mean-value k-point, away from Γ, VASP relaxed seven defect structures with PBEsol, and then, with r²SCAN, the best at each charge that the defect held. A relaxation stops, often at its first step in the second functional, once it is predicted to gain under 4 meV more in the first or 8 meV in the second, and that gain is counted. One that runs out of steps may have up to 50 meV left. The size correction (after Kumagai and Oba) uses a static permittivity of 38 to 46 by axis.", "N₂ is taken as no richer than at 1000 K and 1 bar, and all else is at 0 K.", "Only the nearest neighbours are listed, so longer bonds may be left out.", "The remaining notes are on the crystal's structure and ground state.", "The gap in r²SCAN is typically 20 to 30% too narrow, by our tests."], "structure": {"origin_choice": 2, "cell": {"a": 4.418, "c": 9.142}, "sites": [["Mg", "4a", 0, 0.75, 0.125], ["Hf", "4b", 0, 0.25, 0.375], ["N", "8e", 0, 0.25, 0.1353]], "relaxed_in": "r²SCAN", "starting_structure": "a calculated one from the Open Quantum Materials Database"}, "values": {"host_band_gap_eV": 1.78, "stable_charges": [0, -1], "transition_levels": [{"charges": "0/-1", "above_valence_band_eV": 0.01, "below_conduction_band_eV": 1.78, "kind": "shallow acceptor"}], "formation_energy_with_fermi_level_at_valence_band_top_eV": {"+1": 3.37, "0": 2.75, "-1": 2.76}, "formation_energy_with_fermi_level_in_mid_gap_eV": 1.87, "growth_for_these_energies": {"favours_the_defect": "most", "chemical_potentials_from_elements_at_0_K_eV": {"Al": -2.23, "Hf": -3.81}, "in_equilibrium_with": ["N₂ gas at 1000 K and 1 bar", "solid Mg₃N₂ from the Materials Project", "solid AlN from the Materials Project"]}}, "ground_state": {"method": "r²SCAN", "program": "our DFT code", "energy_above_hull_meV_per_atom": 0, "magnetic_order": "none"}, "notes_on_the_results": {"notes": ["Aligned by the mean electrostatic potential, HSE06's valence-band top lies 0.50 eV below r²SCAN's, and its conduction-band bottom 0.04 eV above r²SCAN's, whose gap is 1.25 eV with the supercell's settings. These values leave out spin–orbit coupling, which narrows the ground state's gap by 0.06 eV. Unless it is said below, a deep level stays put while those edges move, so its depth changes by that edge's shift.", "The level (0/−1) is shallow: no deeper state of its hole was found by a search that began in PBEsol, and a hydrogen-like model with a calculated band mass of 0.66 free-electron masses binds it by under 0.01 eV. No positive state was found to be stable in the gap (though the crossing (+1/−1) lies only 0.31 eV inside the valence band).", "At a charge of −1, it has 6 N at 2.09 to 2.20 Å, where Hf had 6 N at 2.20 Å.", "At a charge of +1 it or the atoms near it can rearrange, but the best such structure that was found misses being stable by 0.62 eV where it comes nearest: it has 6 N at 1.95 to 2.28 Å, where Hf had 6 N at 2.20 Å, and lies 0.3 Å off the site."]}, "run_times": {"this_property": ["Our DFT code, r²SCAN single point (8 atoms, 5×5×5 k-mesh): 7 s on 4 vCPUs (AMD EPYC).", "Our DFT code, HSE06 single point (8 atoms, 6×6×6 k-mesh): 21 s on 16 vCPUs (AMD EPYC).", "Our DFT code, r²SCAN single point with band energies (8 atoms, 245 k-points, bands at 4 k-points): 7 s on 4 vCPUs (AMD EPYC).", "Our DFT code, r²SCAN DFPT Γ-point phonons, permittivity and Born charges with their ground state (8 atoms, 245 k-points, further k-points of its own for the field's response): 14 s on 16 vCPUs (AMD EPYC).", "pydefect, finite-size charge corrections, 8 runs: 2 s each on 4 vCPUs (AMD EPYC), summing to 16 s.", "Its runs, timed or not, include those on the perfect crystal, and any on an element, but not those behind its hull of competing phases."]}}